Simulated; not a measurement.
{"property": "adsorption energy", "adsorbate": "Hf(NMe2)4", "adsorbate_name": "tetrakis(dimethylamido)hafnium", "adsorbate_formula": "C8H24HfN4", "surface": "bare hexagonal La₂O₃(0001)", "series": ["Adsorption of compounds of Hf on bare hexagonal La₂O₃(0001), changing the ligands", "Adsorption of the compounds M(NMe2)4 on bare hexagonal La₂O₃(0001), changing the central atom M", "Adsorption of Hf(NMe2)4 on bare oxides, changing the oxide", "Adsorption of Hf(NMe2)4 on hexagonal La₂O₃(0001), changing how the surface is ended"], "definition": "The energy of the slab with one adsorbate, less those of the relaxed clean slab and the free adsorbate, so that a negative one means binding. It has no zero-point, thermal or spin–orbit term.", "method": "Plane-wave PAW DFT, with a dipole correction and Gaussian smearing of 0.01 eV, extrapolated to none. r²SCAN+rVV10 relaxed the slabs at a cutoff of 570 eV with the Γ point. rev-vdW-DF2, RPBE-D3, HSE06-D3 and ωB97M-V are self-consistent single points on those structures, at 510 eV (570 for ωB97M-V). D3 is the dftd3 library's, with zero damping for RPBE and Becke–Johnson damping for HSE06. The free adsorbate is in a box, at Γ, relaxed from a conformer that the learned potential OrbMol chose. The DFT code's cutoffs are the middle of a smooth edge, and its single points have its search for lower electronic states. The slab's runs have no spin, and that with the adsorbate was tested for a magnetic state.", "slab": "The slab was cut from the bulk crystal, with 2 layers of five planes, of which the lowest is held. Its back is bare and relaxed. Its cell has 54 O and 36 La, and one adsorbate on one side, which is 0.83 per nm².", "search": "The learned potential PET-MAD with D3 and another learned potential proposed poses from 240 starts and 48 further moves. DFT took a few steps in 10 trials, and went on to relax 3. The search was for the whole molecule, and didn't look for its reactions, whose products may lie much lower. Starts were put in contact, so a barrier may lie between the gas and a structure here.", "known_errors": "Against 25 measured energies of small molecules on bare MgO, TiO₂ and ZnO, r²SCAN+rVV10 passed our check. It missed them by 0.12 eV on average (20% of their mean), always binding too strongly, and changes between like cases by 0.08 eV (23%). The other methods' errors in the energies were 9% in rev-vdW-DF2, 17% in RPBE-D3, 24% in HSE06-D3 and 19% in ωB97M-V. None of those adsorbates had Hf, so this case counts as unchecked. In 76 adsorptions of molecules on silicon and, less often, its oxide and nitride, mostly weak ones, the mean differences from our values corrected to CCSD(T) were 8% (0.05 eV) for r²SCAN+rVV10, 10% for rev-vdW-DF2, 12% for ωB97M-V, 15% for RPBE-D3 and 17% for HSE06-D3. In 70 random cases, two searches that were at least as thorough as this one differed by over 0.05 eV in five (by up to 1.2 eV, or about 50%), and in a sixth only one of them found a minimum with the molecule whole. So a lower structure is missed in a few per cent or more. In 25 cases, 1.3 to 2 times the area moved the energy by 0.02 eV on average (1%), and 0.19 at most. In 27 cases on nine crystalline faces, a slab half as thick again moved it by 0.01 eV on average (1%) and 0.08 at most, but on rutile TiO₂(110) the thickness moved it by up to 0.3 eV (12%).", "adsorption_energy_eV": {"r²SCAN+rVV10": -2.66, "rev-vdW-DF2": -2.14, "RPBE-D3": -2.04, "HSE06-D3": -3.09, "ωB97M-V": -2.8}, "agreement": "The 5 functionals agree on the sign. They span 1.05 eV, or 39% of r²SCAN+rVV10's value.", "log10_of_the_desorption_rate_per_s": {"about": "Only an estimate, which takes the binding energy for the barrier. Its prefactor of 1e16 per second is assumed, and could be off by two or three powers of ten. Each 0.1 eV of error in the energy is about another, and r²SCAN+rVV10 mostly binds too strongly, so the true rate is probably higher, and may lie outside the range. A reaction may come first.", "150 °C": {"r²SCAN+rVV10": -16, "range_over_the_functionals": [-21, -8]}, "300 °C": {"r²SCAN+rVV10": -7, "range_over_the_functionals": [-11, -2]}}, "in_r²SCAN+rVV10": {"geometry": {"about": "A bond here is a distance within 0.4 Å of the sum of two covalent radii, or 0.3 Å with H.", "binding": "Its Hf is bonded to 1 O of the surface; 3 of its N are each bonded to 1 La of the surface.", "bonds_to_the_surface": {"adsorbate Hf (which had bonds to 4 N) to surface O (which had bonds to 3 La)": {"ang": [2.11], "bond_index_ICOBI": [0.58]}, "adsorbate N (which had bonds to 2 C and 1 Hf) to surface La (which had bonds to 6 O)": {"ang": [2.75, 2.78, 2.85], "bond_index_ICOBI": [0.31, 0.28, 0.24]}}, "height_of_its_lowest_N_over_the_outermost_O_ang": 2.18, "its_most_changed_bonds_free_and_adsorbed_ang": {"Hf–N": [[2.034, 2.136], [2.034, 2.129], [2.034, 2.11], [2.035, 2.103]], "C–N": [[1.445, 1.464], [1.445, 1.462], [1.449, 1.464], [1.445, 1.456]], "C–H": [[1.092, 1.103], [1.096, 1.088], [1.092, 1.1], [1.096, 1.103]]}, "largest_move_in_the_slab_but_for_H_ang": {"O": 0.26}, "shortest_distance_to_its_periodic_images_ang": 4.65}, "parts_of_the_energy_eV": {"straining_the_slab": 0.36, "straining_the_adsorbate": 1.23, "between_its_periodic_images_without_the_slab": -0.02, "joining_the_two_in_those_shapes": -4.23}, "rVV10's_term_within_the_whole_eV": -1.02, "bader_charges_e": {"net_on_the_adsorbate's_atoms": -0.05, "at_its_closest_bonds_before_and_after": {"adsorbate Hf (which had bonds to 4 N)": [2.4, 2.48], "surface O (which had bonds to 3 La)": [-1.38, -1.39], "adsorbate N (which had bonds to 2 C and 1 Hf)": [-1.27, -1.24], "surface La (which had bonds to 6 O)": [2.09, 2.09]}}, "dipole_of_the_free_adsorbate_debye": 0.01, "shift_of_the_vacuum_level_on_adsorption_eV": -0.04, "structure": {"about": "In Å, from the slab's nearest atom, with z along the outward normal.", "cell_ang": [[11.786, 0.0, 0.0], [-5.893, 10.207, 0.0], [0.0, 0.0, 34.0]], "adsorbate": ["Hf -0.01 0.00 2.11", "C 0.01 3.30 2.45", "N -0.53 2.06 1.92", "C -1.95 1.99 2.23", "H -0.41 4.17 1.92", "H -0.23 3.44 3.52", "H 1.10 3.34 2.33", "H -2.14 1.97 3.32", "H -2.41 1.09 1.80", "H -2.49 2.84 1.79", "C 2.69 -1.64 2.66", "N 2.04 -0.58 1.91", "C 2.73 0.69 2.17", "H 2.65 -1.46 3.74", "H 2.23 -2.60 2.45", "H 3.75 -1.71 2.37", "H 2.21 1.53 1.69", "H 3.74 0.66 1.76", "H 2.80 0.90 3.25", "C 0.65 1.08 4.96", "N -0.02 0.04 4.21", "C -0.61 -0.89 5.15", "H 1.11 1.82 4.31", "H 1.45 0.67 5.61", "H -0.04 1.61 5.63", "H -1.15 -1.69 4.65", "H 0.15 -1.35 5.81", "H -1.33 -0.39 5.82", "C -2.82 -1.67 2.48", "N -1.46 -1.53 1.98", "C -0.72 -2.77 2.18", "H -3.37 -0.73 2.39", "H -3.37 -2.43 1.91", "H -2.85 -1.99 3.54", "H 0.27 -2.72 1.70", "H -0.56 -3.02 3.23", "H -1.25 -3.61 1.70"], "nearest_atoms_of_the_slab": ["O 0.00 0.00 0.00", "O -1.99 -3.48 -0.49", "O 4.03 0.00 -0.49", "O -2.01 3.46 -0.47", "O 1.97 -3.41 -0.19", "O 1.98 3.39 -0.21", "O -3.91 0.00 -0.19", "La 2.03 -1.13 -0.79", "La -0.03 2.31 -0.80", "La -1.98 -1.18 -0.80", "La 0.05 -4.57 -0.88", "La -3.97 2.24 -0.88", "La 3.95 2.31 -0.88", "O 0.01 6.80 -0.18", "La -1.96 5.74 -0.88", "La -3.98 -4.59 -0.89"]}}, "orbital_levels_from_the_vacuum_eV": {"about": "A thin slab's edges differ from a thick crystal's, and may be those of either face. An empty level within 1.2 eV of the vacuum is left out.", "r²SCAN+rVV10": {"clean_slab_over_the_whole_zone": {"highest_filled": -5.74, "lowest_empty": -1.34}, "free_adsorbate": {"highest_filled": -4.74}, "clean_slab_on_the_mesh": {"highest_filled": -5.81, "lowest_empty": -1.34}, "with_the_adsorbate_on_the_mesh": {"highest_filled": -4.53, "lowest_empty": -1.31, "shares_of_those_on_the_adsorbate": [0.98, 0.01]}}, "HSE06": {"clean_slab_over_the_whole_zone": {"highest_filled": -6.36}, "free_adsorbate": {"highest_filled": -5.38}, "clean_slab_on_the_mesh": {"highest_filled": -6.44}, "with_the_adsorbate_on_the_mesh": {"highest_filled": -5.12, "shares_of_those_on_the_adsorbate": [0.98]}}}, "runs_below": "They are those on the slab with its adsorbate, and any that ran out of memory. The references' had like inputs, and are left out with their warnings. The first steps were stopped after six on purpose, which the DFT code can call a failure.", "run_times": ["run in the DFT code that needed more memory, 2 runs: 73 to 180 s each on 8 vCPUs (AMD EPYC).", "relaxations with a learned potential, and not DFT (127 atoms): 35 s on one shared H100.", "search for poses with the learned potential PET-MAD-S 1.6.0 and D3 (127 atoms): 2,903 s on 16 vCPUs (AMD EPYC).", "r²SCAN+rVV10 first steps from several poses in the DFT code, 3 runs (127 atoms): 338 to 709 s each on 8 vCPUs (AMD EPYC).", "r²SCAN+rVV10 relaxation, 3 runs (127 atoms): 362 to 451 s each on 8 vCPUs (AMD EPYC).", "r²SCAN+rVV10 single point (127 atoms): 258 s on 16 vCPUs (AMD EPYC).", "rev-vdW-DF2 and RPBE single points (127 atoms): 102 s on 8 vCPUs (AMD EPYC).", "HSE06 single point (127 atoms): 21 s on one H200.", "ωB97M-V single point (127 atoms): 35 s on one H200."]}